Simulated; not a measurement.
{"formula": "BeSiAs2", "space_group": "I-42d", "property": "electric field gradients and quadrupole couplings", "method": {"name": "r²SCAN", "program": "dft", "known_error": "In our tests on 74 crystals, 83 quadrupole couplings of various elements lay typically 10% from the measured ones, and within 25% four times in five, though small ones can be far off."}, "notes": ["The gradients are for atoms at rest. Vzz is the tensor's principal value of largest size. A coupling is the size of eQVzz/h, for the isotope's tabulated quadrupole moment Q (Stone, IAEA, INDC(NDS)-0833, 2021).", "The remaining notes are on the crystal's structure and ground state.", "The gap in r²SCAN is typically 20 to 30% too narrow, by our tests."], "values": {"sites": {"Be": {"Vzz_1e21_V_per_m2": 0.0}, "Si": {"Vzz_1e21_V_per_m2": 0.103, "asymmetry": 0.0}, "As": {"Vzz_1e21_V_per_m2": -17.3, "asymmetry": 0.71, "Vzz_axis": "at 33° to its shortest bond (to Be)", "isotope": "75As", "quadrupole_coupling_size_MHz": 130, "highest_NQR_line_MHz": 70.2}}}, "structure": {"cell": {"a": 5.334, "c": 10.646}, "sites": [["Be", "4a", 0, 0, 0], ["Si", "4b", 0, 0, 0.5], ["As", "8d", 0.2331, 0.25, 0.125]], "relaxed_in": "r²SCAN", "starting_structure": "a calculated one from the Materials Project"}, "ground_state": {"method": "r²SCAN", "program": "dft", "energy_above_hull_meV_per_atom": 0, "magnetic_order": "none"}, "notes_on_the_results": {"notes": ["By Löwdin's projections, As's p orbital along the axis of Vzz holds 1.34 electrons, and the two across it 1.11 each on average. These counts move charge from anions to cations, so they compare only between sites with like neighbours, and to about 0.03 electron. In our tests such counts followed large changes of a gradient, but not always those of about 10%.", "At Be, Vzz is under 0.005 in size, and is counted as zero."]}, "run_times": {"this_property": ["r²SCAN single point with electric field gradients (8 atoms, 245 k-points): 7 s on 4 vCPUs (AMD EPYC).", "r²SCAN single point (8 atoms, 245 k-points): 8 s on 4 vCPUs (AMD EPYC).", "Together these used 60 vCPU-seconds."]}}